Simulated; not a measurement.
{"formula": "Ca3BiN", "space_group": "P6_3/mmc", "property": "spin–orbit splittings at the band edges", "method": {"name": "r²SCAN with spin–orbit coupling", "program": "dft", "known_error": "In our tests on 11 semiconductors with no atom heavier than tellurium, r²SCAN's split-off energies were typically 5% under the measured ones (in Carrier and Wei, arXiv:cond-mat/0403409), while its gaps are usually too narrow, and its spin splittings have had only one test against measurement (Sakano et al., arXiv:1205.3005)."}, "notes": ["The bands, and so the gap, were made self-consistent with spin–orbit coupling, with no atom moved.", "The crystal has an inversion, which with time reversal keeps every level twofold, so no band's spins are split.", "The remaining notes are on the crystal's structure and ground state.", "Without spin–orbit coupling, the gap in r²SCAN+rVV10 of a compound of Pb, Bi or Po can be far wider than the real one, as it is in PbTe and Bi₂Te₃.", "With spin–orbit coupling a gap in r²SCAN+rVV10 is usually too narrow, so it needn't be nearer the real one than the gap without."], "caution": "Some of these results are doubtful; see the notes after them.", "structure": {"cell": {"a": 6.89, "c": 5.968}, "sites": [["Ca", "6h", 0.8486, 0.6972, 0.25], ["Bi", "2c", "1/3", "2/3", 0.25], ["N", "2a", 0, 0, 0]], "relaxed_in": "r²SCAN+rVV10", "starting_structure": "a calculated one from the Alexandria database"}, "values": {"r²SCAN_gap_without_the_coupling_eV": 0.87, "r²SCAN_gap_with_the_coupling_eV": 0.67, "valence_top_at": "Γ", "conduction_bottom_at": "Γ", "valence_spin_splitting_meV": 0, "valence_spin_splitting_coefficient_α_eV_Å": 0, "conduction_spin_splitting_meV": 0, "conduction_spin_splitting_coefficient_α_eV_Å": 0}, "ground_state": {"method": "r²SCAN+rVV10", "program": "dft", "energy_above_hull_meV_per_atom": 58, "magnetic_order": "none"}, "notes_on_the_results": {"notes": ["Without the coupling, the valence edge at Γ has three levels within 384 meV. With it, the second pair of levels there lies 181 meV lower than the first, and the third 1.01 eV lower. The closest fit to one threefold level has a split-off energy of 878 meV. That doesn't count as a value, since levels so far apart may be unrelated, and fit by chance.", "Without the coupling, the conduction edge isn't a threefold level that lies clear of the other bands, so it gets no split-off energy.", "The remaining notes are on the crystal's structure and ground state.", "The crystal lies 58 meV per atom above another structure of this formula, a measured one (COD 1527230) in space group Pm-3m."]}, "run_times": {"this_property": ["r²SCAN single point, 2 runs (10 atoms): 6 s (4×4×4 k-mesh) and 11 s (252 k-points) on 4 vCPUs (AMD EPYC).", "r²SCAN single point with band energies, 2 runs (10 atoms, 150 k-points): 8 s (bands at 3 k-points) and 21 s (bands at 68 k-points) on 4 vCPUs (AMD EPYC).", "r²SCAN+SOC single point with band energies (10 atoms, 80 k-points, with a search for the band edges over many further k-points): 10 s on 16 vCPUs (AMD EPYC).", "Together these used 5.7 vCPU-minutes."]}}